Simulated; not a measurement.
{"film": "amorphous In–Ga–Zn oxide (In:Ga:Zn = 2:1:3)", "defect": "one H in an oxygen vacancy", "method": "Plane-wave PAW DFT in VASP 6.6.1, with the potentials In_d, Ga_d_GW, Zn, O and H, at 450 eV, in a periodic amorphous cell of about 72 metal atoms, made self-consistent at the one k-point (¼, ¼, ¼). Each run begins with a rough one in PBEsol, which in a charged cell gives a BRMIX warning, as it starts from neutral atoms. Every run is a single point at a structure that r²SCAN relaxed in our DFT code, in a cell that a learned potential had quenched. A defect's structure is a minimum from a search about one site. It needn't be the lowest there, nor its charge the stable one. The cell has one defect for about 100 O, and a uniform background cancels any charge. Its O are matched to the perfect film's by the least movement, which also names any vacant site, and a distance from the defect is from the nearest of that site and its H. r²SCAN and LAK are meta-GGAs, and HSE06 is a screened hybrid. A hyperfine coupling, as ESR or ENDOR sees it, is between the cell's one unpaired electron and a nucleus, with the atoms at rest, scalar relativity and no spin–orbit coupling. It has an isotropic (Fermi contact) part and a dipolar one, and its principal values include both. The core's polarisation is included for O, and left out for the metals. The nuclear g-factors are 5.586 for ¹H, −0.758 for ¹⁷O, 1.231 for ¹¹⁵In, 1.344 for ⁶⁹Ga and 0.350 for ⁶⁷Zn, from PySCF's table. An atom's spin is that within its own sphere, so the atoms' spins add up to less than one, and H's small sphere holds only about 37% of a neutral H atom's. The spread is the share of the atoms over which the spin lies, by the participation ratio of their spins' sizes. The pattern's standard deviation is that in field of all the ESR lines together, resolved splittings included, from the couplings of all the cell's In, Ga and H, taken as those isotopes, over all directions, at a g of 2 and in a much greater field. It isn't one line's width, and where one nucleus gives most of it, ESR may see separate lines. In, Ga and Zn count as bonded to O within 2.65, 2.35 and 2.5 Å, and to H within 2.45, 2.2 and 2.25, and H to O within 1.3.", "film's_making": "The film is modelled by 7 cubic, periodic and stoichiometric cells of 162 atoms, with no surface and no hydrogen of their own. A learned potential cooled each from a melt, at 10 K/ps from 1,900 to 700 K, at no pressure. 3 more of this film's cells were dropped for beginning to crystallise. r²SCAN relaxed the cells to zero pressure, though a cube keeps a shear stress of about 1 GPa, and aged them: it put a vacancy (neutral, and +2) or a proton at each O, or a hydride beside each metal atom, relaxed, undid that and relaxed again, and kept any form that was over 0.04 eV lower with no O–O or metal–metal bond. A wider search can still find lower ones. A sputtered or ALD film isn't made so, and its structure may differ.", "known_errors": "Such a form is almost never the stable one, and many sites have none. Of about 2,100, 99% lay over the mean of the two neighbouring charges in HSE06, and a neutral H atom by 1.7 to 3.2 eV. In eight small radicals in r²SCAN, each element's largest principal values were on average within 3% of those of PySCF with all electrons. In another, whose spin lies in a p orbital of O, r²SCAN's isotropic part there was 50% too large, and HSE06's 4%. At a Zn with spin in its d shell, the core's term that is left out can exceed the isotropic coupling. In six defects' cells in r²SCAN, four k-points moved the largest isotropic coupling by at most 3%, though in three the gap closed, so a larger cell, which wasn't tried, might not hold the electron so. LAK's and HSE06's values are at r²SCAN's structure, and would differ at their own. No second code has repeated a film.", "lab_check": "Against the largest principal values at ten nuclei, of interstitial Zn in ZnSe, H in CaF₂, muonium in MgO and the radicals ZnH, GaO and InO, HSE06's median miss was 5%, with eight within 30%, which passes our bars of 15% and three quarters. r²SCAN's was 5%, and LAK's 6%. But the only Ga and In among them, in GaO and InO, were 46 and 68% too small in HSE06, 30 and 44% in r²SCAN, and 10 and 12% in LAK. We found no measured coupling of a vacancy, or in a film.", "series": "Hyperfine couplings: single H atoms in oxygen vacancies in amorphous In–Ga–Zn oxide (In:Ga:Zn = 2:1:3)", "cell": {"name": "cell 1, site 143", "atoms_with_no_defect": "In24 Ga12 Zn36 O90", "side_Å": 12.56, "film's_density_g/cm³": 6.06}, "charge": "0", "hydrogen_is": "H on metal", "metals_about_the_vacant_site_in_the_perfect_film": "InZn2", "atoms_within_4_Å_of_the_defect_or_described_below,_by_their_numbers_in_this_cell,_xyz_in_Å": "the vacant site: 0.86 -0.35 -0.30; H 161: 0.00 0.00 0.00; Zn 37: 2.30 -0.41 -1.50; In 17: -0.62 0.30 -1.77; In 22: -0.53 1.69 1.05; Zn 50: 1.30 -2.45 0.28; O 122: -0.59 2.30 -1.06; O 114: -0.57 0.34 2.64; O 159: 1.29 -1.68 2.05; O 113: -2.58 -0.71 -0.82; O 160: 1.46 1.02 -2.70; O 72: -0.38 -1.67 -2.55; In 11: -1.09 -1.65 2.31; Zn 70: 1.95 0.12 2.52; O 126: -0.72 -2.92 0.71; O 75: 1.61 1.91 1.89; O 144: -2.69 1.45 1.13; O 99: 1.37 -3.58 -1.23; In 0: -1.69 -2.71 -1.20; Ga 30: -3.54 -0.11 0.64; Zn 64: 3.04 2.39 0.70; O 103: 3.84 -0.24 1.98; Zn 46: 1.07 -2.95 -3.01; O 83: 4.08 -0.72 -2.23; O 85: 3.19 -3.31 0.64; O 147: -2.08 0.44 -3.34; In 15: 5.78 0.38 -1.30; In 1: 0.57 -5.60 -1.46", "about_this_form": ["In r²SCAN this form's highest filled level lies over the conduction edge or within 0.3 eV of it, so in a larger cell the band may take its electrons."], "electrons": "one more than O²⁻, OH⁻, H⁻ and H₂ need", "spin's_spread": {"r²SCAN": 0.038, "LAK": 0.035, "HSE06": 0.033}, "atom_with_the_most_spin_in_its_sphere": {"r²SCAN": "Zn 37", "LAK": "Zn 37", "HSE06": "Zn 37"}, "nuclei,_which_are_any_H_and_the_atoms_with_the_most_spin_or_contact_density": [{"nucleus": "¹H of atom 161", "neighbours_(and_how_many_O_each_metal_has)": "In at 1.90 Å (5 O), In at 2.06 Å (5 O); nearest O at 2.60 and 2.72 Å", "spin_in_s,_p_and_d": {"r²SCAN": "0.023 0.001 0.000", "LAK": "0.021 0.001 0.000", "HSE06": "0.020 0.001 0.000"}, "isotropic_coupling_MHz": {"r²SCAN": 90.6, "LAK": 84.1, "HSE06": 76.1}, "principal_values_MHz": {"r²SCAN": [87.0, 87.4, 97.6], "LAK": [80.2, 80.6, 91.4], "HSE06": [72.0, 72.4, 84.0]}}, {"nucleus": "⁶⁷Zn of atom 37", "neighbours": "O at 1.95 and 2.05 Å; nearest metal Zn at 2.89 Å", "from_the_defect_Å": 1.87, "in_the_perfect_film": "O at 1.85, 1.88 and 2.09 Å; nearest metal In at 2.94 Å", "moved_from_there_Å": 0.29, "spin_in_s,_p_and_d": {"r²SCAN": "0.163 0.063 -0.006", "LAK": "0.177 0.069 -0.009", "HSE06": "0.173 0.061 -0.002"}, "isotropic_coupling_MHz": {"r²SCAN": 765, "LAK": 801, "HSE06": 787}, "principal_values_MHz": {"r²SCAN": [756, 757, 782], "LAK": [791, 792, 820], "HSE06": [777, 778, 805]}}, {"nucleus": "¹⁷O of atom 83", "neighbours_(and_how_many_O_each_metal_has)": "Zn at 1.95 Å (2 O), Zn at 2.06 Å (4 O), In at 2.23 Å (6 O), In at 2.28 Å (6 O)", "from_the_defect_Å": 3.77, "in_the_perfect_film": "Zn at 1.88 Å (3 O), Zn at 2.07 Å (4 O), In at 2.24 Å (6 O), In at 2.39 Å (6 O)", "moved_from_there_Å": 0.16, "spin_in_s,_p_and_d": {"r²SCAN": "0.007 0.046 0.000", "LAK": "0.007 0.055 0.000", "HSE06": "0.008 0.044 0.000"}, "isotropic_coupling_MHz": {"r²SCAN": -66.6, "LAK": -64.7, "HSE06": -68.9}, "principal_values_MHz": {"r²SCAN": [-57.2, -57.4, -85.3], "LAK": [-54.7, -54.9, -84.5], "HSE06": [-59.3, -59.7, -87.7]}}, {"nucleus": "¹⁷O of atom 99", "neighbours_(and_how_many_O_each_metal_has)": "Zn at 1.89 Å (4 O), Zn at 1.91 Å (4 O), In at 2.19 Å (6 O), Zn at 2.45 Å (5 O)", "from_the_defect_Å": 3.4, "in_the_perfect_film": "Zn at 1.90 Å (4 O), Zn at 1.92 Å (5 O), In at 2.17 Å (6 O), Zn at 2.50 Å (5 O)", "moved_from_there_Å": 0.07, "spin_in_s,_p_and_d": {"r²SCAN": "0.003 0.038 0.000", "LAK": "0.003 0.040 0.000", "HSE06": "0.004 0.036 0.000"}, "isotropic_coupling_MHz": {"r²SCAN": -29.3, "LAK": -30.3, "HSE06": -30.0}, "principal_values_MHz": {"r²SCAN": [-22.0, -22.1, -43.9], "LAK": [-22.9, -23.2, -44.7], "HSE06": [-22.8, -22.9, -44.3]}}, {"nucleus": "⁶⁷Zn of atom 50", "neighbours": "O at 1.89, 1.93, 2.10 and 2.12 Å; nearest metal Zn at 2.89 Å", "from_the_defect_Å": 2.23, "in_the_perfect_film": "O at 1.92, 1.97, 2.10, 2.10 and 2.19 Å; nearest metal Zn at 2.98 Å", "moved_from_there_Å": 0.17, "spin_in_s,_p_and_d": {"r²SCAN": "0.004 0.017 0.020", "LAK": "0.002 0.017 0.021", "HSE06": "0.006 0.018 0.017"}, "isotropic_coupling_MHz": {"r²SCAN": 15.9, "LAK": 6.0, "HSE06": 22.9}, "principal_values_MHz": {"r²SCAN": [8.5, 14.3, 24.8], "LAK": [-1.9, 4.1, 15.8], "HSE06": [15.8, 20.7, 32.1]}}, {"nucleus": "¹¹⁵In of atom 22", "neighbours": "O at 2.09, 2.12, 2.18, 2.19 and 2.31 Å; H at 2.06 Å; nearest metal Zn at 3.12 Å", "from_the_defect_Å": 2.06, "in_the_perfect_film": "O at 2.06, 2.13, 2.13, 2.21 and 2.27 Å; nearest metal Zn at 3.11 Å", "moved_from_there_Å": 0.08, "spin_in_s,_p_and_d": {"r²SCAN": "0.002 0.004 0.003", "LAK": "0.003 0.005 0.003", "HSE06": "0.003 0.005 0.003"}, "isotropic_coupling_MHz": {"r²SCAN": 65.9, "LAK": 69.6, "HSE06": 81.4}, "principal_values_MHz": {"r²SCAN": [58.8, 59.9, 78.9], "LAK": [62.5, 63.2, 83.3], "HSE06": [74.2, 74.8, 95.1]}}, {"nucleus": "¹¹⁵In of atom 1", "neighbours": "O at 2.10, 2.12, 2.19, 2.22, 2.22 and 2.29 Å; nearest metal Zn at 2.97 Å", "from_the_defect_Å": 5.39, "in_the_perfect_film": "O at 2.12, 2.13, 2.17, 2.21, 2.23 and 2.30 Å; nearest metal Zn at 2.98 Å", "moved_from_there_Å": 0.01, "spin_in_s,_p_and_d": {"r²SCAN": "0.003 0.002 0.001", "LAK": "0.003 0.002 0.001", "HSE06": "0.003 0.002 0.001"}, "isotropic_coupling_MHz": {"r²SCAN": 80.5, "LAK": 68.5, "HSE06": 74.5}, "principal_values_MHz": {"r²SCAN": [77.7, 78.0, 85.8], "LAK": [65.5, 65.8, 74.1], "HSE06": [71.7, 72.0, 79.8]}}, {"nucleus": "¹¹⁵In of atom 15", "neighbours": "O at 2.12, 2.17, 2.17, 2.23, 2.32 and 2.53 Å; nearest metal In at 3.26 Å", "from_the_defect_Å": 5.07, "in_the_perfect_film": "O at 2.11, 2.16, 2.17, 2.24, 2.34 and 2.52 Å; nearest metal In at 3.27 Å", "moved_from_there_Å": 0.03, "spin_in_s,_p_and_d": {"r²SCAN": "0.003 0.000 0.000", "LAK": "0.002 0.000 0.000", "HSE06": "0.003 0.000 0.000"}, "isotropic_coupling_MHz": {"r²SCAN": 100, "LAK": 61, "HSE06": 85}, "principal_values_MHz": {"r²SCAN": [99, 99, 102], "LAK": [60, 60, 62], "HSE06": [84, 84, 87]}}], "ESR_pattern's_standard_deviation_mT": {"whole": {"r²SCAN": 18.9, "LAK": 14.5, "HSE06": 17.4}, "without_the_nucleus_that_adds_most": {"r²SCAN": 15.9, "LAK": 12.6, "HSE06": 15.1}}, "run_times": ["r²SCAN single point with spin, and hyperfine couplings, in VASP (162 atoms): 2,104 s on 16 vCPUs (AMD EPYC).", "LAK single point with spin, and hyperfine couplings, in VASP (162 atoms): 3,212 s on 16 vCPUs (AMD EPYC).", "HSE06 single point with spin, and hyperfine couplings, in VASP (162 atoms): 3,732 s on 32 vCPUs (AMD EPYC)."]}